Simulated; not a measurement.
{"formula": "RbCaSb", "space_group": "P4/nmm", "property": "band gap", "method": {"name": "HSE06, without phonons or spin–orbit coupling, but for the values that name the coupling", "program": "dft", "known_error": "In our tests on 150 semiconductors to which it gave 1 to 4 eV, HSE06 missed the measured gap by 0.3 eV on average, and was up to about 1 eV too narrow in ionic ones."}, "notes": ["HSE06's band edges were sought on its k-mesh, at points where the ground state's bands lie at or near their edges, and where its own levels pointed to a narrower gap. So a place that symmetry doesn't fix is usually taken from those bands, and is only rough.", "The change that spin–orbit coupling makes to the gap is from HSE06 made self-consistent with it.", "In our tests on 16 gaps under 4 eV, HSE06 with the coupling was 0.2 eV narrower than measured on average, and it can be 1 eV narrower in an ionic crystal.", "Coordinates of k are in the reciprocal axes of the conventional cell."], "structure": {"origin_choice": 2, "cell": {"a": 5.354, "c": 8.433}, "sites": [["Rb", "2c", 0.25, 0.25, 0.365], ["Ca", "2a", 0.75, 0.25, 0], ["Sb", "2c", 0.25, 0.25, 0.803]], "relaxed_in": "r²SCAN+rVV10", "starting_structure": "a calculated one from the Materials Project"}, "values": {"band_gap_eV": 2.24, "gap_type": "indirect", "valence_top_at": "near k = (0.26, 0.26, 0.5)", "conduction_bottom_at": "Γ", "least_direct_gap_eV": 2.39, "least_direct_gap_at": "Γ", "band_gap_with_spin_orbit_eV": 2.18, "least_direct_gap_with_spin_orbit_eV": 2.23}, "ground_state": {"method": "r²SCAN+rVV10", "program": "dft", "energy_above_hull_meV_per_atom": 0, "band_gap_eV": 2.07, "band_gap_with_spin_orbit_eV": 2.02, "magnetic_order": "none"}, "run_times": {"this_property": ["HSE06 single point with band energies, 2 runs (6 atoms): 18 s (75 k-points, bands at 8 k-points) and 21 s (18 k-points, bands at 3 k-points) on 16 vCPUs (AMD EPYC).", "HSE06+SOC single point with band energies (6 atoms, 18 k-points, bands at 3 k-points): 48 s on 16 vCPUs (AMD EPYC).", "Together these used 23 vCPU-minutes."]}}